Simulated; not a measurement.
{"formula": "Mn3O4", "space_group": "I4_1/amd", "property": "the optical frequencies, with the atoms that move in each", "method": {"name": "lattice dynamics at Γ, starting from the crystal as relaxed in SCAN", "program": "VASP 6.6.1", "run_in": "SCAN", "as_run": ["VASP calculated the vibrations at Γ from displacements in SCAN, for the relaxed crystal, in its magnetic order and averaged over that order's domains."], "in_general": "The harmonic frequencies at the zone centre of the primitive cell are calculated in the ground state's own method and magnetic order, for a metal or an insulator. They leave out the longitudinal shift, anharmonicity and the rest of the zone, so they can't show that a crystal is stable. Against 15 or more crystals' measurements, r²SCAN's and HSE06's highest frequency was typically 2 or 3% off, more if soft. Our DFT code gives the force constants, or VASP the forces on displaced atoms, from which our own scripts take them. The scripts impose the crystal's symmetry and the acoustic sum rule, and find the modes."}, "notes": ["VASP calculated the vibrations at Γ from displacements in SCAN, for the relaxed crystal, in its magnetic order and averaged over that order's domains."], "structure": {"origin_choice": 2, "cell": {"a": 5.739, "c": 9.396}, "sites": [["Mn", "4a", 0, 0.75, 0.125], ["Mn", "8d", 0, 0, 0.5], ["O", "16h", 0, 0.0272, 0.2571]], "relaxed_in": "SCAN", "starting_structure": "a measured one from the Crystallography Open Database"}, "values": {"lowest_optical_vibration_at_Γ_in_cm⁻¹": 122, "highest_vibration_at_Γ_without_the_longitudinal_shift_in_cm⁻¹": 640}, "notes_on_the_results": {"notes": ["Optical vibrations at Γ in cm⁻¹, each with the element that has the largest share of its kinetic energy: 122 (×2, 82% Mn), 161 (×2, 93% Mn), 165 (×2, 84% Mn), 173 (78% Mn), 185 (96% Mn), 194 (95% Mn), 219 (81% Mn), 235 (×2, 51% O), 269 (90% Mn), 280 (71% O), 285 (×2, 90% O), 308 (100% O), 353 (100% O), 359 (80% O), 368 (×2, 57% O), 372 (100% O), 374 (54% O), 390 (85% Mn), 453 (54% O), 466 (81% O), 476 (×2, 94% O), 487 (×2, 67% O), 516 (90% O), 568 (×2, 100% O), 587 (81% O), 594 (×2, 72% O), 614 (98% O), 627 (88% O), 640 (100% O). In a polar crystal these are the transverse frequencies.", "Each element's frequency in cm⁻¹, if one of its atoms moved in every primitive cell, all in step, with the other atoms held, as a root mean square over sites and directions: Mn 280 and O 449. The root mean square of all the frequencies at Γ, with the three acoustic ones as zero, is 386 cm⁻¹."]}, "run_times": {"this_calculation": ["VASP, SCAN forces in one displaced cell for Γ phonons, 22 runs (14 atoms, 144 k-points, spin-polarised): 9.5 to 17 min each on 16 vCPUs, summing to 4.9 h."]}}